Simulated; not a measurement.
{"material": "amorphous Ti₀.₆Al₀.₄O₁.₃₁N₀.₃₃ on monolayer MoS₂", "family": "amorphous insulators on monolayer channels", "design": {"channel": "MoS2", "host": "Ti", "guest": "Al", "share": 0.4, "nitrogen": 0.2}, "what": "one cell of amorphous Ti₀.₆Al₀.₄O₁.₃₁N₀.₃₃", "formula": "Al17Ti26N15O55", "method": "Quenched from the melt with the learned potential PET-MAD, which also gave the vibrations, and relaxed with its cell in r²SCAN (our DFT code). The gap with vibrations is from one snapshot, so its difference from the gap at rest is noisy. A gap is at Γ. It passes over one filled level for every 20 anions, and up to as many empty ones that are spread over fewer than ten atoms. The optical permittivity is from r²SCAN in VASP.", "check_against_measurements": {"summary": "This method failed its check, against 20 barriers for holes by photoemission on MoS₂ and WS₂ of one or more layers. A change of insulator was 1.31 eV off (root mean square), where 0.5 was allowed and predicting no change gives 1.28. The values were 1.0 eV off, and the worst, one each of TiO₂ and ZnO, 2.5 eV. Three changes of channel on silica were 0.95 eV off, against 0.57. Six conduction edges by internal photoemission were from 0.4 eV too low to 1.4 eV too high. These figures are from before hydrogen was tethered to the anions in the melt. The channel's gap, which the barrier for electrons subtracts, is unchecked, as are the density, the permittivity and the bonds.", "properties": {}}, "caveats": ["By our own rule, a cell is partly crystallised if its cations' strongest Bragg peak is over half a perfect crystal's. Glassy ones have 0.15 to 0.4 of it, and some lie between.", "The hybrid's gaps of these glasses can miss those of real films by about 2 eV either way. Silica's is 9.9 eV against a measured 8.9 (Afanas'ev and Stesmans, 2000)."], "quench_ps": 14.4, "partly_crystallised": false, "density_g_cm3": 3.25, "optical_permittivity_zz": 4.559, "gap_ev": {"r2scan": 2.725, "hse06": 3.789, "dielectric_dependent_pbe0": 4.282, "dielectric_dependent_pbe0_with_vibrations": 4.191}, "cations": {"Al": {"anions_around": 4.471, "median_bond_angstrom": 1.813}, "Ti": {"anions_around": 5.192, "median_bond_angstrom": 1.95}}, "largest_force_left_ev_angstrom": 0.032, "structure_from_learned_potential": {"lattice_angstrom": [[11.264, 0.0, 0.0], [0.0, 11.264, 0.0], [0.0, 0.0, 11.264]], "sites_fractional": [["Ti", 0.7114, 0.461, 0.7078], ["Al", 0.4016, 0.2791, 0.7159], ["Ti", 0.614, 0.1852, 0.6069], ["O", 0.3767, 0.0567, 0.9176], ["O", 0.2113, 0.8244, 0.106], ["O", 0.3534, 0.1002, 0.2424], ["Ti", 0.4253, 0.9771, 0.3115], ["Ti", 0.9487, 0.0523, 0.0582], ["O", 0.2933, 0.543, 0.4673], ["Ti", 0.5806, 0.2898, 0.1232], ["O", 0.1931, 0.7162, 0.3202], ["O", 0.1709, 0.477, 0.2724], ["Ti", 0.5138, 0.1252, 0.923], ["Ti", 0.8782, 0.7843, 0.3917], ["Ti", 0.1939, 0.4161, 0.7997], ["N", 0.7184, 0.3181, 0.6073], ["N", 0.6718, 0.0199, 0.5771], ["N", 0.561, 0.7497, 0.5072], ["O", 0.5378, 0.5286, 0.0247], ["O", 0.0276, 0.8608, 0.3798], ["O", 0.9571, 0.746, 0.196], ["O", 0.1383, 0.6928, 0.5419], ["Ti", 0.8221, 0.288, 0.216], ["N", 0.7957, 0.9669, 0.0754], ["O", 0.6374, 0.1934, 0.4338], ["N", 0.0413, 0.4598, 0.5079], ["N", 0.5997, 0.9659, 0.2996], ["O", 0.8268, 0.9453, 0.4393], ["Ti", 0.4373, 0.4314, 0.9116], ["Ti", 0.2493, 0.5772, 0.6268], ["O", 0.9004, 0.4829, 0.1943], ["O", 0.7324, 0.2969, 0.0731], ["O", 0.4299, 0.3914, 0.1819], ["Ti", 0.9118, 0.3539, 0.5651], ["Al", 0.7827, 0.9977, 0.9054], ["O", 0.1671, 0.2396, 0.2146], ["O", 0.7191, 0.4967, 0.8678], ["Ti", 0.6806, 0.358, 0.4293], ["Ti", 0.5433, 0.91, 0.5457], ["Ti", 0.6664, 0.6218, 0.9548], ["Al", 0.2733, 0.3604, 0.2278], ["Al", 0.2209, 0.544, 0.0355], ["Ti", 0.0822, 0.8643, 0.2168], ["O", 0.1603, 0.1336, 0.9974], ["O", 0.5415, 0.6293, 0.2788], ["O", 0.1276, 0.8244, 0.8159], ["O", 0.1853, 0.1342, 0.4492], ["Al", 0.7106, 0.0512, 0.4037], ["O", 0.1229, 0.078, 0.7806], ["O", 0.955, 0.2245, 0.1157], ["Ti", 0.1135, 0.7842, 0.9699], ["Al", 0.616, 0.869, 0.8157], ["N", 0.2917, 0.5149, 0.8905], ["N", 0.6028, 0.7102, 0.8346], ["O", 0.233, 0.9263, 0.3303], ["Al", 0.2997, 0.745, 0.2083], ["Al", 0.8731, 0.5034, 0.3483], ["O", 0.5723, 0.1252, 0.1016], ["Al", 0.4708, 0.5418, 0.1693], ["Ti", 0.7928, 0.7962, 0.1277], ["N", 0.9071, 0.099, 0.9056], ["Al", 0.1003, 0.937, 0.714], ["O", 0.823, 0.6604, 0.0262], ["O", 0.3165, 0.135, 0.693], ["O", 0.9599, 0.9672, 0.6563], ["O", 0.3713, 0.6619, 0.6815], ["O", 0.6324, 0.7659, 0.0896], ["O", 0.1921, 0.9218, 0.5826], ["N", 0.2887, 0.4091, 0.6549], ["Ti", 0.1955, 0.0998, 0.2925], ["O", 0.4654, 0.2633, 0.5704], ["Ti", 0.988, 0.5903, 0.5979], ["Al", 0.5934, 0.6019, 0.4333], ["N", 0.4162, 0.997, 0.4788], ["O", 0.4292, 0.824, 0.2352], ["O", 0.3319, 0.6111, 0.1338], ["O", 0.7697, 0.898, 0.7815], ["O", 0.7329, 0.5358, 0.4091], ["Ti", 0.137, 0.5622, 0.3947], ["O", 0.0603, 0.0252, 0.207], ["Al", 0.9497, 0.6046, 0.1063], ["Al", 0.5862, 0.785, 0.2465], ["O", 0.7772, 0.1301, 0.2624], ["Al", 0.003, 0.1829, 0.8012], ["N", 0.7499, 0.7729, 0.2863], ["Al", 0.1658, 0.8251, 0.4492], ["O", 0.2134, 0.3918, 0.0732], ["O", 0.3202, 0.3192, 0.3742], ["N", 0.8515, 0.3402, 0.3893], ["O", 0.0112, 0.8911, 0.0323], ["Ti", 0.381, 0.3925, 0.4923], ["O", 0.072, 0.3113, 0.8772], ["O", 0.6572, 0.3459, 0.2627], ["Ti", 0.1037, 0.2678, 0.0504], ["O", 0.8646, 0.7568, 0.5622], ["O", 0.9643, 0.2418, 0.6634], ["O", 0.5275, 0.4553, 0.4447], ["N", 0.867, 0.4955, 0.6561], ["Ti", 0.5273, 0.6927, 0.6736], ["O", 0.1089, 0.5499, 0.722], ["N", 0.0834, 0.6262, 0.0173], ["Al", 0.6814, 0.0383, 0.1729], ["O", 0.5098, 0.8741, 0.7016], ["O", 0.3107, 0.2848, 0.8521], ["Al", 0.2524, 0.132, 0.8566], ["O", 0.6224, 0.9977, 0.9073], ["O", 0.9609, 0.6266, 0.396], ["O", 0.5014, 0.2881, 0.977], ["Ti", 0.8247, 0.9114, 0.6106], ["O", 0.4986, 0.4106, 0.7719], ["O", 0.5386, 0.1781, 0.7662], ["Ti", 0.2825, 0.0608, 0.5551], ["O", 0.6211, 0.5655, 0.6258]]}, "structure_after_r2scan": {"lattice_angstrom": [[11.298, -0.07, 0.038], [-0.07, 11.266, -0.05], [0.038, -0.05, 11.214]], "sites_fractional": [["Ti", 0.7107, 0.4629, 0.708], ["Al", 0.4029, 0.2782, 0.715], ["Ti", 0.614, 0.1839, 0.6074], ["O", 0.3739, 0.057, 0.9187], ["O", 0.211, 0.828, 0.1088], ["O", 0.3551, 0.0996, 0.2413], ["Ti", 0.4282, 0.9791, 0.3111], ["Ti", 0.9485, 0.0543, 0.0569], ["O", 0.2943, 0.5413, 0.4666], ["Ti", 0.5824, 0.2949, 0.1198], ["O", 0.1963, 0.7159, 0.3242], ["O", 0.1722, 0.476, 0.2737], ["Ti", 0.5128, 0.1236, 0.9233], ["Ti", 0.8776, 0.7836, 0.3914], ["Ti", 0.1941, 0.4147, 0.8001], ["N", 0.7167, 0.3196, 0.6094], ["N", 0.6699, 0.0167, 0.5787], ["N", 0.5619, 0.7499, 0.5079], ["O", 0.5391, 0.5272, 0.0244], ["O", 0.0285, 0.8599, 0.382], ["O", 0.9566, 0.7487, 0.1964], ["O", 0.1395, 0.6916, 0.5439], ["Ti", 0.8206, 0.2865, 0.2179], ["N", 0.7959, 0.9673, 0.0742], ["O", 0.642, 0.1897, 0.438], ["N", 0.0436, 0.4592, 0.5118], ["N", 0.6012, 0.9647, 0.2963], ["O", 0.8265, 0.9445, 0.4391], ["Ti", 0.436, 0.4299, 0.9117], ["Ti", 0.2505, 0.5744, 0.6269], ["O", 0.9011, 0.4874, 0.1925], ["O", 0.7344, 0.3085, 0.0736], ["O", 0.4289, 0.395, 0.1792], ["Ti", 0.9104, 0.3536, 0.5641], ["Al", 0.7819, 0.9963, 0.9047], ["O", 0.1703, 0.2396, 0.2111], ["O", 0.7205, 0.4916, 0.8701], ["Ti", 0.6776, 0.3587, 0.4304], ["Ti", 0.5397, 0.908, 0.5522], ["Ti", 0.6693, 0.6184, 0.9543], ["Al", 0.2742, 0.3622, 0.2256], ["Al", 0.2214, 0.5467, 0.0322], ["Ti", 0.0813, 0.8698, 0.219], ["O", 0.1558, 0.1336, 0.9959], ["O", 0.5408, 0.6304, 0.2786], ["O", 0.1305, 0.8288, 0.8165], ["O", 0.1857, 0.1351, 0.451], ["Al", 0.7103, 0.0478, 0.4042], ["O", 0.1225, 0.0819, 0.7774], ["O", 0.9542, 0.2244, 0.1166], ["Ti", 0.1152, 0.788, 0.9706], ["Al", 0.6144, 0.8657, 0.8198], ["N", 0.2947, 0.516, 0.8877], ["N", 0.6036, 0.706, 0.8355], ["O", 0.2299, 0.9286, 0.3295], ["Al", 0.2987, 0.7473, 0.2085], ["Al", 0.8706, 0.5064, 0.3455], ["O", 0.5771, 0.1294, 0.0996], ["Al", 0.4689, 0.5457, 0.1672], ["Ti", 0.7927, 0.7964, 0.1268], ["N", 0.906, 0.099, 0.9044], ["Al", 0.0995, 0.9389, 0.714], ["O", 0.8244, 0.6615, 0.0244], ["O", 0.3192, 0.1332, 0.6928], ["O", 0.9593, 0.9647, 0.6578], ["O", 0.3744, 0.657, 0.6822], ["O", 0.6337, 0.766, 0.09], ["O", 0.1915, 0.9216, 0.5826], ["N", 0.2874, 0.4053, 0.6528], ["Ti", 0.1981, 0.1018, 0.2936], ["O", 0.4666, 0.263, 0.5688], ["Ti", 0.9917, 0.588, 0.599], ["Al", 0.593, 0.6015, 0.4319], ["N", 0.4157, 0.9938, 0.4792], ["O", 0.4289, 0.8242, 0.2386], ["O", 0.3317, 0.6149, 0.131], ["O", 0.7668, 0.8947, 0.782], ["O", 0.7303, 0.5348, 0.4049], ["Ti", 0.1379, 0.5634, 0.3944], ["O", 0.0594, 0.0289, 0.2103], ["Al", 0.9507, 0.6081, 0.1048], ["Al", 0.586, 0.7869, 0.2478], ["O", 0.7792, 0.1289, 0.2622], ["Al", 0.0021, 0.1841, 0.8001], ["N", 0.7502, 0.7714, 0.2858], ["Al", 0.1653, 0.8244, 0.4507], ["O", 0.2128, 0.3953, 0.0715], ["O", 0.3197, 0.3172, 0.3716], ["N", 0.8493, 0.3437, 0.387], ["O", 0.0127, 0.894, 0.0337], ["Ti", 0.3794, 0.3908, 0.4914], ["O", 0.0717, 0.3121, 0.8773], ["O", 0.6518, 0.3333, 0.2671], ["Ti", 0.1031, 0.2687, 0.0523], ["O", 0.8611, 0.7565, 0.5614], ["O", 0.9601, 0.2418, 0.6629], ["O", 0.5266, 0.4547, 0.4436], ["N", 0.866, 0.4957, 0.6549], ["Ti", 0.53, 0.6883, 0.6749], ["O", 0.1122, 0.548, 0.7248], ["N", 0.0852, 0.6295, 0.015], ["Al", 0.6815, 0.04, 0.1705], ["O", 0.5077, 0.8686, 0.7075], ["O", 0.3099, 0.2854, 0.8511], ["Al", 0.2517, 0.1323, 0.8567], ["O", 0.6214, 0.9959, 0.9093], ["O", 0.9611, 0.6253, 0.3989], ["O", 0.5002, 0.2857, 0.9749], ["Ti", 0.8233, 0.9096, 0.6106], ["O", 0.4989, 0.4098, 0.7714], ["O", 0.537, 0.1766, 0.766], ["Ti", 0.2826, 0.0603, 0.554], ["O", 0.6215, 0.5638, 0.6211]]}, "run_times": ["r²SCAN and HSE06 on the channel in our DFT code, 2 runs (3 to 12 atoms): 8 to 30 s each on 16 vCPUs (AMD EPYC, Intel Xeon).", "melt, quench and vibrations of the glass with PET-MAD, 6 runs (113 atoms): 2,168 to 2,522 s each on 4 vCPUs (AMD EPYC).", "r²SCAN relaxation of the glass in our DFT code, 6 runs (113 atoms): 167 to 405 s each on 16 vCPUs (AMD EPYC).", "levels of the glass in our DFT code, once with HSE06 and twice with dielectric-dependent PBE0, 6 runs (113 atoms): 257 to 514 s each on 16 vCPUs (AMD EPYC).", "melt and quench of the film with PET-MAD, 16 runs (138 atoms): 1,453 to 4,272 s each on 4 vCPUs (AMD EPYC, Intel Xeon).", "relaxation of the sheet on the film with PET-MAD and D3, 16 runs (174 atoms): 277 to 660 s each on 4 vCPUs (AMD EPYC, Intel Xeon).", "r²SCAN+rVV10 relaxation of the stack in our DFT code, 16 runs (174 atoms): 69 to 223 s each on 16 vCPUs (AMD EPYC, Intel Xeon)."]}